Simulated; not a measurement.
{"formula": "Li2CuRhF8", "space_group": "Cmmm", "property": "magnetic ground state among collinear orders", "method": {"name": "r²SCAN+U (U = 3 eV on Cu)", "program": "dft", "known_error": "It can choose the wrong order, or give one to a crystal that really has none, and on three antiferromagnets of divalent Cu in our tests, r²SCAN with a U made the strongest coupling 1.3 to 1.9 times the measured one. Its competing phases and elements may have used any of our builds. Put on one zero, their energies agreed within 0.13 meV per atom in nine of ten, but about one magnetic run in fifty ended in another state."}, "notes": ["The moments are spins alone, and a site's is that within a sphere whose radius is about 0.4 of its atom's shortest bond. That holds only a third to three quarters of a 4d or 5d ion's spin.", "A label such as F1 counts that element's sites, in the structure's order.", "Where Cu is beyond divalent, the gap and the moments can be false: r²SCAN with a U gave both to LaCuO₃, whose films are paramagnetic metals (Wang et al., arXiv:2504.07369, 2025)."], "caution": "Some of these results are doubtful; see the notes after them.", "values": {"magnetic_order": "antiferromagnetic", "kind_of_order_is_decided_in_this_method": false, "net_moment_μB_per_formula_unit": 0.0, "site_moments_μB": {"Cu": [0.79, -0.79], "Rh": [0.57, -0.57], "F1": [0.05, -0.05], "F2": [0.08, -0.08], "F3": [0.04, -0.04]}, "list_of_orders": [{"order": "the ground state's order (spins opposed in none of the Cu–Rh pairs at 3.15 Å and half of the Cu–Cu pairs at 4.58 Å)", "energy_meV_per_magnetic_atom": -0.9}, {"order": "spins opposed in none of the Cu–Rh pairs at 3.15 Å and all of the Cu–Cu pairs at 4.58 Å", "energy_meV_per_magnetic_atom": -0.4}, {"order": "parallel spins", "energy_meV_per_magnetic_atom": 0}, {"order": "spins opposed in all of the Cu–Rh pairs at 3.15 Å and half of the Cu–Cu pairs at 4.58 Å", "energy_meV_per_magnetic_atom": 1.7}, {"order": "Cu opposed to Rh (spins opposed in all of the Cu–Rh pairs at 3.15 Å and none of the Cu–Cu pairs at 4.58 Å)", "energy_meV_per_magnetic_atom": 2.4}]}, "structure": {"cell": {"a": 6.306, "b": 6.634, "c": 6.307}, "sites": [["Li", "4k", 0, 0, 0.2283], ["Cu", "2b", 0.5, 0, 0], ["Rh", "2c", 0.5, 0, 0.5], ["F", "4g", 0.2067, 0, 0], ["F", "4h", 0.2009, 0, 0.5], ["F", "8n", 0, 0.3058, 0.2715]], "relaxed_in": "r²SCAN+U (U = 3 eV on Cu)", "starting_structure": "a calculated one from the Alexandria database"}, "ground_state": {"method": "r²SCAN+U", "program": "dft", "energy_above_hull_meV_per_atom": 22}, "notes_on_the_results": {"notes": ["By their coarse meshes of k-points, the list's energies can be several meV off.", "The magnetic order is undecided, since the lowest states are too close to rank with confidence. One of them has a net moment of 2.0 μB per formula unit, and the values are for another. Spins are parallel out to 3.15 Å, and opposed in half of the Cu–Cu pairs at 4.58 Å and in half of the Rh–Rh pairs at 4.58 Å. The spins form alternating (110) layers, 4.6 Å apart.", "This is the lowest state found from ten collinear starts. The list's distances and energies, per Cu or Rh atom, are from rougher runs with fewer k-points, on the structure relaxed from parallel spins. With the full k-points, and relaxed only where that promised a gain, this state lies 0.9 meV per Cu or Rh atom below parallel spins. Relaxing this order promised next to no gain, so its structure is the one to which the parallel start relaxed. The gap depends on the order: in r²SCAN+U and on the same k-points, another state, with a net moment of 2.0 μB per formula unit, has a gap that is 0.08 eV narrower. The list leaves out further states, from +0.5 up.", "The electrons with a U may settle in several states, and this is the lowest that a search found in this cell.", "The crystal has moments on Rh, which has no U, and in our tests on such compounds the gap in r²SCAN+U was typically a third of HSE06's.", "The ground state leaves out spin–orbit coupling, which is strong on Rh, and can change or remove the moments, and with them the order and any gap."]}}